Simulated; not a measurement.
{"material": "amorphous SiO₂/largely crystalline HfO₂ with an oxide layer of Nd, at 3.6×10¹⁴ cations/cm²", "family": "thinner and thicker dipole layers between amorphous silica and largely crystalline hafnia", "design": {"dopant": "Nd", "codopant": null, "share": 50, "cations": 4}, "added_cations_1e14_per_cm2": {"Nd": 3.63}, "method": "Learned potentials made this structure. NEP89 quenched the two films, and PET-MAD relaxed them, and then, with every mass set to 25 u, melted the middle of the stack at 5000 K, held it at 3200 K for 4.5 ps, cooled it to 1400 K in 9 ps and then to 100 K, and relaxed it. r²SCAN in our DFT code at 500 eV (PAW, Γ point, dipole correction) then relaxed it for up to 12 steps, towards 0.12 eV/Å. Atoms tagged 0 stayed where the potentials put them, and those tagged 2 moved as one body. The undoped stacks' and crystalline oxides' values were calculated beforehand in our DFT code, with the same PAW files. A threshold shift is the vacuum step of a blank, which is the same stack with a layer of HfO₂, less this stack's. The learned potential is poor for open 4f shells, so it melted La in place of Nd, and only the DFT relaxation tells the two apart. There Nd is trivalent, with its 4f electrons held in the core, so their levels are left out of the gap. The blank's layer has as many cations as this one. What HSE06 adds to the blank is taken from a blank with eight. No cell was tested for whether bonds still join the silica to the hafnia.", "check_against_measurements": "At this dose the method failed its check. With La, Al and Y, mean shifts from the blank were 0.165 V off, where predicting no shift gives 0.166, though the three came out in the measured order. From the stack with no layer, which wasn't the check's zero, they were 0.05 V off. The measured values were interpolated or scaled from other doses, and the other elements and quantities are unchecked at this one. No measured shift was compared for Nd.", "limits": "There is no silicon channel, gate metal or fixed charge, and the layer was put at the interface by hand. The potentials have no explicit long-range electrostatics. PET-MAD's energies favour large dipoles more than r²SCAN's do, so it probably exaggerates differences between layers. The slab's free faces can set its gap. The melt's height is fixed by an assumed volume for each oxide, which the added thickness mostly repeats.", "note": "This is one small glass. Its step scatters from glass to glass by 0.6 to 1.2 V, depending on the layer, so only the mean of many is a prediction. A state's shares are as our DFT code divides it among the atoms, and another division would give other shares.", "caution": "Some of these results are doubtful; see the notes after them.", "zero_of_the_shifts": "The blank only adds HfO₂ to HfO₂, which should shift nothing, yet its vacuum step lies 0.21 ± 0.05 V from that of the stack with no layer, for an unknown cause. So the zero of these shifts is unsure by about that much, and those from the blank were mostly more negative than the measured ones.", "threshold_shift_of_all_cells_V": {"mean": -0.3, "standard_error": 0.073, "cells": 127, "mean_from_the_stack_with_no_layer": -0.086}, "r2SCAN": {"vacuum_step_hafnia_less_silica_eV": 0.16, "slab_gap_eV": 3.841, "highest_filled_state_shares": {"Si": 0.0, "O": 0.95, "Hf": 0.05, "Nd": 0.0}, "lowest_empty_state_shares": {"Si": 0.14, "O": 0.67, "Hf": 0.02, "Nd": 0.17}, "threshold_shift_V": -1.498, "largest_force_left_eV_per_angstrom": 0.092, "dopants": {"Nd": {"effective_coordination_number": 4.39, "oxygen_bond_angstrom": 2.322, "share_of_its_oxygens_on_Si": 0.36, "share_of_its_oxygens_on_Hf": 0.64}}, "Si_O_Si_bridges": 46, "oxygens_on_one_Si": 4, "O_O_bonds": 0}, "structure_from_the_learned_potentials": {"cell_angstrom": [10.5, 10.5, 28.0], "elements": "Si O O O O Si Si O O O Si O Si O O Si Si O Si Si O O O O O O O Si O O Si O O O O O O O Si O Si Si O O Si O Si O O O O Si O O O O Si O O O Si O O Si O O Si O O Si Si Si O O O O Hf O O Hf Hf O O O O O Hf O O O O O Hf O O O Hf O O O O O O Hf O O Hf Hf Hf O O O O O Hf O O Hf Hf Hf O O Hf O O Hf O O O O Hf Hf O O Hf O Hf O Hf Hf O Hf Hf O O Nd Nd O O O O Nd O Nd", "tags": "1111101001001000110101010100110100111100100110101001001000011110010110111121112112111211121211222122111121221212211111122222212121221122221222221111111111", "positions_angstrom": [[7.989, 4.845, 11.648], [7.082, 8.008, 12.131], [2.344, 8.44, 11.166], [8.608, 9.989, 12.48], [8.58, 5.072, 13.201], [1.683, 9.349, 5.903], [9.119, 6.951, 9.581], [3.358, 4.165, 8.498], [4.925, 0.256, 5.66], [8.905, 8.394, 10.345], [9.61, 0.079, 6.087], [5.833, 0.377, 8.127], [3.352, 2.058, 11.428], [0.012, 7.313, 8.779], [5.95, 8.423, 5.331], [5.747, 9.278, 8.397], [8.254, 2.126, 10.053], [2.43, 3.299, 11.952], [7.364, 8.308, 6.175], [6.149, 1.297, 12.103], [2.105, 6.207, 7.746], [2.792, 5.989, 12.276], [8.967, 1.576, 5.909], [0.423, 5.023, 12.467], [4.511, 8.769, 7.452], [5.633, 8.902, 9.956], [7.072, 8.589, 7.758], [4.584, 9.181, 5.857], [9.479, 1.2, 10.648], [2.784, 0.582, 11.859], [1.116, 0.447, 8.208], [4.755, 2.225, 12.204], [8.209, 4.13, 6.599], [3.106, 8.949, 5.18], [9.634, 7.503, 12.856], [3.756, 4.823, 15.257], [6.865, 1.496, 10.656], [5.64, 10.257, 12.198], [8.014, 2.541, 6.831], [8.266, 6.064, 8.499], [8.639, 8.426, 11.972], [0.682, 6.831, 7.374], [0.907, 7.991, 6.296], [0.552, 10.033, 12.116], [5.786, 8.779, 11.576], [1.533, 2.036, 8.193], [9.783, 0.582, 12.138], [8.243, 2.182, 8.403], [1.558, 5.026, 10.144], [2.145, 10.183, 7.214], [6.48, 2.259, 6.423], [1.814, 9.954, 11.142], [10.131, 0.107, 7.644], [10.202, 5.732, 6.718], [6.897, 1.86, 13.385], [7.892, 6.78, 6.006], [8.597, 5.654, 6.95], [3.987, 2.076, 7.233], [8.492, 9.428, 5.767], [8.847, 5.999, 10.859], [1.783, 4.783, 11.731], [3.659, 6.518, 9.868], [8.462, 3.55, 10.77], [5.31, 1.259, 6.864], [0.48, 10.253, 5.209], [3.56, 1.99, 9.851], [3.064, 2.584, 8.431], [1.405, 10.374, 9.672], [4.618, 7.787, 12.098], [2.675, 5.5, 9.066], [3.365, 7.193, 11.311], [9.943, 5.967, 13.402], [8.983, 5.331, 17.278], [7.172, 7.913, 19.054], [1.957, 9.26, 21.007], [7.192, 0.15, 19.197], [7.13, 9.348, 17.64], [5.568, 5.432, 17.17], [8.956, 9.26, 21.005], [3.765, 9.376, 17.312], [1.908, 6.853, 18.726], [3.707, 8.934, 22.819], [3.677, 7.922, 18.8], [7.343, 3.698, 15.393], [0.15, 0.138, 18.977], [1.953, 1.287, 20.805], [7.196, 4.163, 17.36], [0.235, 6.115, 14.771], [3.712, 5.39, 19.062], [5.456, 4.008, 21.005], [7.199, 5.397, 19.162], [8.957, 4.012, 21.009], [5.445, 6.762, 18.681], [7.241, 2.649, 18.736], [3.706, 1.241, 22.76], [0.205, 6.493, 22.77], [3.708, 10.373, 21.289], [6.42, 4.833, 11.909], [7.206, 6.492, 22.765], [1.957, 4.012, 21.004], [0.241, 5.383, 19.187], [0.146, 7.893, 18.926], [8.843, 8.232, 17.163], [5.402, 1.571, 18.627], [0.209, 3.682, 22.818], [1.813, 8.173, 17.086], [5.456, 7.787, 22.395], [0.205, 10.375, 21.29], [3.736, 4.185, 17.295], [7.205, 3.682, 22.82], [0.248, 2.694, 19.001], [0.205, 8.935, 22.818], [8.954, 1.288, 20.808], [3.719, 0.149, 19.107], [0.243, 4.145, 17.577], [3.678, 2.697, 18.869], [5.344, 2.928, 17.031], [8.982, 1.539, 18.677], [8.916, 6.775, 18.702], [8.956, 7.788, 22.396], [8.957, 6.539, 20.811], [3.708, 6.492, 22.767], [5.456, 2.536, 22.395], [5.454, 1.287, 20.809], [0.206, 1.242, 22.762], [2.009, 1.576, 18.651], [7.204, 8.933, 22.82], [2.126, 0.283, 17.097], [5.454, 6.535, 20.812], [1.919, 2.996, 17.018], [8.956, 2.536, 22.394], [1.955, 7.789, 22.399], [9.258, 2.806, 16.997], [1.885, 5.54, 17.158], [0.207, 5.127, 21.296], [5.457, 9.258, 21.003], [3.707, 5.125, 21.294], [7.207, 1.241, 22.766], [0.076, 9.346, 17.339], [7.207, 5.124, 21.293], [1.955, 6.539, 20.814], [1.956, 2.537, 22.391], [7.208, 10.375, 21.292], [3.706, 3.683, 22.819], [0.148, 9.984, 15.411], [1.931, 0.396, 14.769], [8.534, 1.647, 15.077], [3.316, 9.19, 15.257], [5.516, 8.17, 17.109], [8.645, 0.265, 17.093], [10.071, 1.61, 13.319], [2.397, 6.766, 15.162], [5.486, 0.17, 17.155], [5.702, 4.114, 14.0]]}, "structure_after_r2SCAN": {"cell_angstrom": [10.5, 10.5, 28.0], "elements": "Si O O O O Si Si O O O Si O Si O O Si Si O Si Si O O O O O O O Si O O Si O O O O O O O Si O Si Si O O Si O Si O O O O Si O O O O Si O O O Si O O Si O O Si O O Si Si Si O O O O Hf O O Hf Hf O O O O O Hf O O O O O Hf O O O Hf O O O O O O Hf O O Hf Hf Hf O O O O O Hf O O Hf Hf Hf O O Hf O O Hf O O O O Hf Hf O O Hf O Hf O Hf Hf O Hf Hf O O Nd Nd O O O O Nd O Nd", "tags": "1111101001001000110101010100110100111100100110101001001000011110010110111121112112111211121211222122111121221212211111122222212121221122221222221111111111", "positions_angstrom": [[7.92, 4.818, 11.628], [7.076, 7.984, 12.128], [2.376, 8.444, 11.132], [8.588, 9.974, 12.461], [8.514, 5.048, 13.163], [1.683, 9.349, 5.903], [9.116, 6.936, 9.59], [3.358, 4.165, 8.498], [4.925, 0.256, 5.66], [8.89, 8.379, 10.338], [9.61, 0.079, 6.087], [5.833, 0.377, 8.127], [3.314, 2.049, 11.416], [0.012, 7.313, 8.779], [5.95, 8.423, 5.331], [5.747, 9.278, 8.397], [8.226, 2.097, 10.047], [2.411, 3.307, 11.898], [7.364, 8.308, 6.175], [6.113, 1.245, 12.045], [2.105, 6.207, 7.746], [2.701, 6.007, 12.268], [8.967, 1.576, 5.909], [0.357, 4.961, 12.427], [4.511, 8.769, 7.452], [5.637, 8.868, 9.942], [7.072, 8.589, 7.758], [4.584, 9.181, 5.857], [9.456, 1.165, 10.613], [2.706, 0.595, 11.861], [1.116, 0.447, 8.208], [4.728, 2.186, 12.173], [8.209, 4.13, 6.599], [3.106, 8.949, 5.18], [9.621, 7.464, 12.823], [3.643, 4.683, 15.027], [6.827, 1.446, 10.598], [5.583, 10.216, 12.156], [8.014, 2.541, 6.831], [8.266, 6.064, 8.499], [8.628, 8.406, 11.967], [0.682, 6.831, 7.374], [0.907, 7.991, 6.296], [0.509, 9.948, 12.058], [5.778, 8.733, 11.564], [1.533, 2.036, 8.193], [9.774, 0.542, 12.094], [8.243, 2.182, 8.403], [1.527, 5.04, 10.115], [2.145, 10.183, 7.214], [6.48, 2.259, 6.423], [1.795, 9.931, 11.123], [10.131, 0.107, 7.644], [10.202, 5.732, 6.718], [6.886, 1.794, 13.303], [7.892, 6.78, 6.006], [8.597, 5.654, 6.95], [3.987, 2.076, 7.233], [8.492, 9.428, 5.767], [8.803, 5.968, 10.841], [1.726, 4.776, 11.704], [3.666, 6.491, 9.876], [8.416, 3.515, 10.767], [5.31, 1.259, 6.864], [0.48, 10.253, 5.209], [3.552, 1.961, 9.84], [3.064, 2.584, 8.431], [1.407, 10.36, 9.654], [4.624, 7.73, 12.081], [2.675, 5.5, 9.066], [3.354, 7.172, 11.312], [9.878, 5.915, 13.368], [8.843, 5.214, 17.076], [7.014, 7.822, 18.816], [1.805, 9.168, 20.773], [7.026, 0.05, 18.96], [6.962, 9.245, 17.406], [5.427, 5.332, 16.93], [8.804, 9.168, 20.772], [3.609, 9.275, 17.087], [1.752, 6.768, 18.514], [3.555, 8.842, 22.586], [3.521, 7.832, 18.564], [7.285, 3.574, 15.246], [-0.004, 0.05, 18.721], [1.801, 1.195, 20.572], [7.043, 4.071, 17.171], [0.159, 6.032, 14.735], [3.587, 5.294, 18.843], [5.304, 3.916, 20.772], [7.042, 5.314, 18.933], [8.805, 3.92, 20.775], [5.293, 6.663, 18.452], [7.107, 2.548, 18.507], [3.554, 1.149, 22.526], [0.053, 6.401, 22.536], [3.556, 10.281, 21.055], [6.349, 4.795, 11.86], [7.054, 6.4, 22.531], [1.805, 3.92, 20.77], [0.11, 5.308, 18.951], [-0.014, 7.811, 18.703], [8.687, 8.135, 16.932], [5.261, 1.459, 18.401], [0.057, 3.59, 22.585], [1.648, 8.079, 16.862], [5.304, 7.696, 22.162], [0.053, 10.283, 21.056], [3.594, 4.073, 17.1], [7.053, 3.59, 22.587], [0.118, 2.62, 18.808], [0.053, 8.844, 22.585], [8.802, 1.196, 20.575], [3.561, 0.052, 18.869], [0.121, 4.054, 17.361], [3.535, 2.6, 18.648], [5.202, 2.82, 16.803], [8.846, 1.443, 18.456], [8.763, 6.684, 18.474], [8.804, 7.696, 22.162], [8.805, 6.447, 20.578], [3.556, 6.4, 22.534], [5.304, 2.444, 22.161], [5.302, 1.195, 20.575], [0.054, 1.15, 22.528], [1.863, 1.487, 18.433], [7.052, 8.841, 22.586], [1.993, 0.196, 16.859], [5.302, 6.443, 20.578], [1.784, 2.893, 16.794], [8.804, 2.445, 22.161], [1.803, 7.697, 22.166], [9.21, 2.673, 16.781], [1.805, 5.44, 16.956], [0.055, 5.035, 21.063], [5.305, 9.166, 20.77], [3.555, 5.034, 21.06], [7.055, 1.149, 22.532], [-0.086, 9.24, 17.112], [7.055, 5.032, 21.06], [1.803, 6.447, 20.581], [1.804, 2.445, 22.158], [7.056, 10.283, 21.058], [3.554, 3.591, 22.586], [-0.094, 9.969, 15.22], [1.766, 0.286, 14.592], [8.523, 1.538, 14.94], [3.127, 9.032, 15.003], [5.349, 8.058, 16.865], [8.433, 0.183, 16.858], [10.133, 1.573, 13.246], [2.319, 6.653, 15.028], [5.313, 0.064, 16.924], [5.614, 3.981, 13.925]]}, "notes_on_the_results": {"known_limit": "Where our DFT code holds a lanthanide's 4f shell in the core, it uses pslibrary's PAW files with an added f projector. That projector was set by agreement with VASP, so a repeat in VASP isn't wholly independent. "}, "run_times": ["melt and quench of 2 cells with the learned potential PET-MAD, 64 runs (154 atoms): 2,499 to 5,071 s each on 4 vCPUs (AMD EPYC, Intel Xeon).", "r²SCAN relaxation in our DFT code, 127 runs (154 atoms): 107 to 627 s each on 16 vCPUs (AMD EPYC, Intel Xeon).", "HSE06 single point in our DFT code, 4 runs (154 atoms): 523 to 857 s each on 16 vCPUs (AMD EPYC, Intel Xeon)."]}